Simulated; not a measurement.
{"formula": "CoSbF5", "space_group": "C2/c", "property": "Bader charges", "method": {"name": "r²SCAN+U (U = 2.3 eV on Co), with Bader's analysis of the density", "program": "our DFT code", "known_error": "In our tests on over 100 crystals, our DFT code's and VASP's mean charges of an element differed by 0.01 e in the median, and by about 0.3 e at most, in perchlorates, where our DFT code's match a calculation with all the electrons."}, "notes": ["A Bader charge is not an oxidation state: in a salt it's usually smaller, and in an alloy it also counts how the atoms share the space.", "Our own script averages the atoms' charges, and gives any maximum of the density on a bond between two like atoms of a non-metal or metalloid to those atoms.", "The values leave out spin–orbit coupling.", "The remaining notes are on the crystal's structure and ground state.", "In our tests on five chlorides and bromides, the gap in r²SCAN with a U was up to 1.5 eV too narrow. We have tested no fluoride, whose gap may be several eV too narrow.", "r²SCAN+U can choose the wrong magnetic order, or give one to a crystal that really has none."], "structure": {"cell": {"a": 6.971, "b": 7.317, "c": 7.425, "beta": 98.25}, "sites": [["Co", "4a", 0, 0, 0], ["Sb", "4e", 0, 0.455, 0.25], ["F", "4e", 0, 0.9097, 0.25], ["F", "8f", 0.1166, 0.25, 0.1313], ["F", "8f", 0.2137, 0.4264, 0.4847]], "relaxed_in": "r²SCAN+U (U = 2.3 eV on Co)", "starting_structure": "a calculated one from the Alexandria database"}, "values": {"mean_charges_e": {"Co": 1.57, "Sb": 2.26, "F": -0.77}, "mean_basin_volumes_Å3": {"Co": 9.5, "Sb": 17.6, "F": 13.3}}, "ground_state": {"method": "r²SCAN+U", "program": "our DFT code", "energy_above_hull_meV_per_atom": 68, "magnetic_order": "antiferromagnetic"}, "run_times": {"this_property": ["Our DFT code, r²SCAN+U single point with Bader charges (14 atoms, 225 k-points, spin-polarised): 66 s on 16 vCPUs (AMD EPYC)."]}}